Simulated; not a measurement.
{"formula": "CoPdO2", "space_group": "R-3m", "property": "phonon spectrum", "method": {"name": "harmonic phonons by finite displacements in r²SCAN+U", "program": "The DFT code for the forces and phonopy 4.13 for the interpolation, with our own scripts for the force constants and sums", "known_error": "In our tests on crystals that r²SCAN makes metals without moments, the entropy at 298 K was typically 2% from the measured one and at worst 13% too low (13 crystals), the highest optical frequency at Γ, without any longitudinal shift, typically 4% and at worst 14% (14), and the zone's boundary wasn't tested."}, "notes": ["The force constants are from frozen waves at 8 distinct wavevectors, on a superlattice that is at least 11 Å across.", "The electrons are smeared by 0.15 eV, which weakens any anomaly that comes from the Fermi surface.", "The sums over the modes are given whether or not the crystal survives to each temperature, and leave out anharmonicity, thermal expansion and the electrons' part.", "The k-points can move a metal's low modes far: in our tests a denser mesh raised one by half in one metal, and made a large imaginary one real in another.", "An instability that the Fermi surface causes between the calculated wavevectors could be missed, as could a weak one to a uniform strain.", "The Debye temperature is that of a Debye spectrum with the same mean frequency, and can lie far from the usual one, which rests on the sound waves.", "The dispersion's lines are in the reciprocal axes of the conventional cell, and run from Γ up to the wave that doubles the primitive cell. A point with * is interpolated, which is least sure for the lowest branches, and can make a real mode imaginary.", "Wavevectors q are in the reciprocal axes of the conventional cell."], "caution": "Some of these results are doubtful; see the notes after them.", "values": {"has_imaginary_modes": false, "highest_frequency_cm-1": 740, "optical_frequencies_at_gamma_cm-1": [164, 164, 321, 532, 532, 655, 655, 719, 733], "frequencies_at_zone_boundary_cm-1": {"q = (0, 0, 3/2)": [73, 73, 111, 111, 201, 257, 561, 561, 629, 629, 727, 740], "q = (0, 1/2, 1)": [130, 177, 206, 296, 328, 451, 513, 570, 602, 629, 656, 711], "q = (1/2, 0, 1/2)": [134, 194, 204, 290, 307, 445, 547, 567, 592, 595, 664, 712]}, "dispersion_cm-1": {"(ζ, 0, 0)": {"ζ = 0": [0, 0, 0, 164, 164, 321, 532, 532, 655, 655, 719, 733], "ζ = 3/8*": [124, 169, 184, 269, 313, 401, 544, 553, 608, 632, 671, 712], "ζ = 3/4": [119, 143, 179, 193, 273, 310, 566, 574, 596, 640, 704, 714], "ζ = 9/8*": [82, 107, 149, 152, 184, 285, 556, 559, 630, 642, 721, 726], "ζ = 3/2": [130, 177, 206, 296, 328, 451, 513, 570, 602, 629, 656, 711]}, "(ζ, ζ, 0)": {"ζ = 0": [0, 0, 0, 164, 164, 321, 532, 532, 655, 655, 719, 733], "ζ = 1/6*": [106, 133, 162, 244, 309, 330, 542, 561, 618, 657, 685, 708], "ζ = 1/4": [134, 180, 189, 311, 327, 409, 527, 580, 604, 629, 662, 692], "ζ = 1/3*": [156, 166, 208, 316, 394, 395, 516, 587, 601, 625, 667, 669], "ζ = 1/2": [130, 177, 206, 296, 328, 451, 513, 570, 602, 629, 656, 711]}, "(0, 0, ζ)": {"ζ = 0": [0, 0, 0, 164, 164, 321, 532, 532, 655, 655, 719, 733], "ζ = 3/8*": [20, 20, 63, 158, 158, 315, 535, 535, 652, 652, 720, 734], "ζ = 3/4*": [40, 40, 122, 143, 143, 299, 545, 545, 644, 644, 723, 736], "ζ = 9/8*": [61, 61, 123, 123, 173, 275, 556, 556, 634, 634, 726, 739], "ζ = 3/2": [73, 73, 111, 111, 201, 257, 561, 561, 629, 629, 727, 740]}}, "density_of_states": {"bin_width_cm-1": 40, "percent_of_modes": [0, 1, 3, 9, 10, 5, 3, 10, 3, 2, 3, 0, 1, 9, 11, 11, 8, 10, 1]}, "mean_frequency_cm-1": 427, "mean_frequency_by_element_cm-1": {"Co": 363, "Pd": 176, "O": 584}, "debye_temperature_of_the_mean_frequency_K": 819, "widest_gap_cm-1": 62, "branch_groups": [{"branches": 6, "range_cm-1": [0, 451], "kinetic_energy_percent": {"Pd": 49, "Co": 40, "O": 11}}, {"branches": 6, "range_cm-1": [513, 740], "kinetic_energy_percent": {"O": 89}}], "zero_point_energy_meV_per_atom": 79.4, "vibrational_free_energy_meV_per_atom": {"50 K": 79, "100 K": 78, "200 K": 72, "298 K": 59, "600 K": -14, "1000 K": -165}, "vibrational_entropy_J_per_K_mol_atoms": {"50 K": 0.7, "100 K": 3.3, "200 K": 9.7, "298 K": 15.7, "600 K": 29.9, "1000 K": 41.8}, "isochoric_heat_capacity_J_per_K_mol_atoms": {"50 K": 1.9, "100 K": 6.0, "200 K": 12.8, "298 K": 17.3, "600 K": 22.5, "1000 K": 24.0}, "isochoric_specific_heat_at_298_K_J_per_g_K": 0.351, "mean_on_site_force_constant_N_per_m": {"Co": 533, "Pd": 242, "O": 338}, "rms_displacement_along_one_axis_at_298_K_Å": {"Co": 0.048, "Pd": 0.06, "O": 0.059}, "rms_displacement_along_one_axis_at_0_K_Å": {"Co": 0.031, "Pd": 0.032, "O": 0.045}, "rms_displacement_by_axis_at_298_K_Å": {"Co": {"c": 0.048, "perpendicular to c": 0.048}, "Pd": {"c": 0.05, "perpendicular to c": 0.064}, "O": {"c": 0.055, "perpendicular to c": 0.061}}}, "measured": ["The measured highest infrared-active phonon that isn't an LO mode is 730 cm⁻¹, by polarised infrared reflectance, on a single crystal (Seo et al., arXiv:2304.04432, 2023).", "A measured frequency includes anharmonicity, which a harmonic one leaves out, and a mode that the measurement doesn't see can lie higher.", "Measured: Debye temperature 310 K (along c, from out-of-plane resistivity).", "Measured: Debye temperature 340 K (in the basal plane, from in-plane resistivity).", "Measured: highest zone-centre phonon 730 cm⁻¹ (delafossite, single crystal)."], "structure": {"cell": {"a": 2.829, "c": 17.763}, "sites": [["Co", "3a", 0, 0, 0], ["Pd", "3b", 0, 0, 0.5], ["O", "6c", 0, 0, 0.3877]], "relaxed_in": "r²SCAN+U (U = 2.3 eV on Co)", "starting_structure": "a calculated one from the Materials Project"}, "ground_state": {"method": "r²SCAN+U", "program": "dft", "energy_above_hull_meV_per_atom": 0, "magnetic_order": "none"}, "notes_on_the_results": {"notes": ["The zone's boundary is listed only where a wave doubles the cell. The softest mode there has 68% of its kinetic energy on Co and 32% on O, and moves the atoms mostly perpendicular to c.", "It's calculated as a metal, without LO–TO splitting, so if the real crystal has a gap, the top of each band of modes may be too low.", "The remaining notes are on the crystal's structure and ground state.", "The crystal comes out as a metal with its U, which suits insulators: a U favours moments, and an order of charges or orbitals that would open a gap can be missed."]}, "run_times": {"this_property": ["r²SCAN+U single point (4 atoms, 3,200 k-points): 11 s on 4 vCPUs (AMD EPYC).", "r²SCAN+U single point, 33 runs: from 19 s (4 atoms, 3,200 k-points) to 4.3 min (16 atoms, 800 k-points) on 16 vCPUs, summing to 48 min.", "phonopy, phonon spectrum and thermal properties from given force constants (4 atoms): 1 s on 4 vCPUs (AMD EPYC).", "phonopy, phonon density of states from given force constants (4 atoms): 1 s on 4 vCPUs (AMD EPYC).", "phonopy, phonon dispersion from given force constants (4 atoms): 2 s on 4 vCPUs (AMD EPYC).", "Together these used 13 vCPU-hours."]}}